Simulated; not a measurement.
{"series": "RuCp2* → Ru(Cp)* + (Cp)* (Cp is cyclopentadienyl, C5H5), on the clean faces of conductors", "what_changes": "the face", "about": "These values are gathered from the members' own records, and the series may have further members that aren't given here. A pair of members is compared in the methods that have both. The methods disagree on it if two put it in opposite orders, each by more than any stated margin, and it's otherwise too close to tell if one is within that margin. Signs are counted likewise. A percentage is null where the mean size is within the margin. Agreement between methods doesn't show that they're right.", "quantities": [{"quantity": "the reaction's energy, in eV", "methods_and_checks": ["Plane-wave PAW DFT. rev-vdW-DF2 made the structures and vibrations, from starts that learned potentials proposed, and r²SCAN+rVV10, optB88-vdW and RPBE are single points on those structures. optB88-vdW is close kin to rev-vdW-DF2, so their agreement shows little, and RPBE has no dispersion, so it binds large fragments too weakly. A star marks what is adsorbed. Each fragment is alone in its cell on a clean face, where a film that grows is crowded and rough. Energies are electronic, with no zero-point energy unless they say so. Against 9 binding energies of H, O and small molecules on Ru, Rh and Ir, derived from measurements, the mean absolute error was 0.33 eV (29% of the mean size) in rev-vdW-DF2, 0.49 (43%) in r²SCAN+rVV10, 0.33 (29%) in optB88-vdW and 0.29 (25%) in RPBE. In rev-vdW-DF2, all of them were too strong. RPBE's error is mostly that of NH₃ and two alkanes, which it binds too weakly or not at all. In rev-vdW-DF2, 7 differences between them of over 0.2 eV (0.61 on average) were 25% off, and 100% had the right sign. So rev-vdW-DF2 missed our pass mark (0.2 eV and 25%, with differences under 50% off and 85% right in sign). Trends between faces are barely tested. No measured case had a halogen, a precursor or a large ligand, or was on Mo or a compound. In all 26 whole reactions that were checked against tabulated enthalpies (of metal halides, carbonyls and RuO₄), all four methods put the way from the gaseous precursor to the film too far uphill, by a mean 1.6 to 1.9 eV a molecule (47% to 57% of the mean size). Their spread doesn't show this error, and how it's shared among the steps is unknown."], "members": [{"member": "CsCl-type RuSi(110)", "note": "RuCp2* is taken as it lands from the gas, with no full bond from its Ru to the slab. A form with one may be much lower, and may be the one in which it lands on another face.", "rev-vdW-DF2": -0.91, "r²SCAN+rVV10": -0.93, "optB88-vdW": -0.81, "RPBE": -0.01}, {"member": "Ru(0001)", "note": "RuCp2* is taken as it lands from the gas, with no full bond from its Ru to the slab. A form with one may be much lower, and may be the one in which it lands on another face.", "rev-vdW-DF2": -2.32, "r²SCAN+rVV10": -2.42, "optB88-vdW": -2.32, "RPBE": -1.83}, {"member": "Ru(10-11)", "note": "RuCp2* is taken as it lands from the gas, with no full bond from its Ru to the slab. A form with one may be much lower, and may be the one in which it lands on another face.", "rev-vdW-DF2": -3.06, "r²SCAN+rVV10": -3.21, "optB88-vdW": -2.98, "RPBE": -2.39}, {"member": "Ru(10-15)", "note": "Ru(Cp)* has a ring that lies on the slab, and holds its Ru by only one carbon, so it's well on the way to splitting.", "rev-vdW-DF2": -1.8, "r²SCAN+rVV10": -1.91, "optB88-vdW": -1.76, "RPBE": -2.12}, {"member": "RuAl(100)", "note": "RuCp2* is taken as it lands from the gas, with no full bond from its Ru to the slab. A form with one may be much lower, and may be the one in which it lands on another face.", "rev-vdW-DF2": -1.9, "r²SCAN+rVV10": -1.6, "optB88-vdW": -1.99, "RPBE": -1.48}, {"member": "RuAl(110)", "note": "RuCp2* is taken as it lands from the gas, with no full bond from its Ru to the slab. A form with one may be much lower, and may be the one in which it lands on another face.", "rev-vdW-DF2": -1.96, "r²SCAN+rVV10": -2.12, "optB88-vdW": -1.86, "RPBE": -1.23}], "agreement": {"margin": 0.05, "all methods but RPBE": {"on_each_member's_sign": {"agree": 6, "disagree": 0}, "on_each_pair's_order": {"agree": 13, "disagree": 2}}, "all methods": {"on_each_member's_sign": {"agree": 5, "disagree": 0, "too_close_to_tell": 1}, "on_each_pair's_order": {"agree": 11, "disagree": 4}}, "r²SCAN+rVV10 against rev-vdW-DF2": {"on_each_member's_sign": {"agree": 6, "disagree": 0}, "on_each_pair's_order": {"agree": 14, "disagree": 1}, "mean_difference": -0.04, "mean_absolute_difference_as_percent_of_the_mean_size": 7.0, "mean_absolute_difference_in_changes_between_members_as_percent_of_their_mean_size": 21.8}, "optB88-vdW against rev-vdW-DF2": {"on_each_member's_sign": {"agree": 6, "disagree": 0}, "on_each_pair's_order": {"agree": 14, "disagree": 1}, "mean_difference": 0.0383, "mean_absolute_difference_as_percent_of_the_mean_size": 3.4, "mean_absolute_difference_in_changes_between_members_as_percent_of_their_mean_size": 10.4}, "RPBE against rev-vdW-DF2": {"on_each_member's_sign": {"agree": 5, "disagree": 0, "too_close_to_tell": 1}, "on_each_pair's_order": {"agree": 11, "disagree": 4}, "mean_difference": 0.482, "mean_absolute_difference_as_percent_of_the_mean_size": 29.5, "mean_absolute_difference_in_changes_between_members_as_percent_of_their_mean_size": 58.3}}}, {"quantity": "the barrier, as the rise from the reactants to the highest of them, the top and the products, in eV", "methods_and_checks": ["Plane-wave PAW DFT. rev-vdW-DF2 made the structures and vibrations, from starts that learned potentials proposed, and r²SCAN+rVV10, optB88-vdW and RPBE are single points on those structures. optB88-vdW is close kin to rev-vdW-DF2, so their agreement shows little, and RPBE has no dispersion, so it binds large fragments too weakly. A star marks what is adsorbed. Each fragment is alone in its cell on a clean face, where a film that grows is crowded and rough. Energies are electronic, with no zero-point energy unless they say so. Against 15 barriers of small molecules on Ru, Rh, Ir and NiAl, derived from measurements (three are those of functionals that match molecular beams, one of them RPBE), the mean absolute error was 0.41 eV (46% of the mean size) in rev-vdW-DF2, 0.50 (55%) in r²SCAN+rVV10, 0.35 (39%) in optB88-vdW and 0.16 (18%) in RPBE. On average rev-vdW-DF2 put the 7 from the gas 0.56 eV (77%) too low, the 5 splittings on the surface 0.29 eV (31%) too low and the 3 recombinations 0.28 eV (22%) too high. In rev-vdW-DF2, 29 differences between them of over 0.2 eV (0.87 on average) were 58% off, and 86% had the right sign. So rev-vdW-DF2 missed our pass mark (0.2 eV and 25%, with differences under 50% off and 85% right in sign). RPBE met it. Trends between faces are barely tested. No measured case had a halogen, a precursor or a large ligand, or was on Mo or a silicide. In all 26 whole reactions that were checked against tabulated enthalpies (of metal halides, carbonyls and RuO₄), all four methods put the way from the gaseous precursor to the film too far uphill, by a mean 1.6 to 1.9 eV a molecule (47% to 57% of the mean size). Their spread doesn't show this error, and how it's shared among the steps is unknown."], "members": [{"member": "CsCl-type RuSi(110)", "note": "The saddle's mode hardly changes the reacting Ru–C distance, so it's mainly another motion, such as a turn, a slide or an approach to the slab. RuCp2* is taken as it lands from the gas, with no full bond from its Ru to the slab. A form with one may be much lower, and may be the one in which it lands on another face.", "r²SCAN+rVV10": 2.26, "optB88-vdW": 2.17, "RPBE": 2.66}, {"member": "Ru(0001)", "note": "The saddle's mode hardly changes the reacting Ru–C distance, so it's mainly another motion, such as a turn, a slide or an approach to the slab. RuCp2* is taken as it lands from the gas, with no full bond from its Ru to the slab. A form with one may be much lower, and may be the one in which it lands on another face.", "rev-vdW-DF2": 1.19, "r²SCAN+rVV10": 1.26, "optB88-vdW": 1.21, "RPBE": 1.25}, {"member": "Ru(10-11)", "note": "The saddle's mode hardly changes the reacting Ru–C distance, so it's mainly another motion, such as a turn, a slide or an approach to the slab. RuCp2* is taken as it lands from the gas, with no full bond from its Ru to the slab. A form with one may be much lower, and may be the one in which it lands on another face.", "rev-vdW-DF2": 1.25, "r²SCAN+rVV10": 1.27, "optB88-vdW": 1.22, "RPBE": 1.23}, {"member": "Ru(10-15)", "note": "Ru(Cp)* has a ring that lies on the slab, and holds its Ru by only one carbon, so it's well on the way to splitting.", "rev-vdW-DF2": 0.09, "r²SCAN+rVV10": 0.02, "optB88-vdW": 0.21, "RPBE": 0.13}, {"member": "RuAl(100)", "note": "The saddle's mode hardly changes the reacting Ru–C distance, so it's mainly another motion, such as a turn, a slide or an approach to the slab. RuCp2* is taken as it lands from the gas, with no full bond from its Ru to the slab. A form with one may be much lower, and may be the one in which it lands on another face.", "rev-vdW-DF2": 1.72, "r²SCAN+rVV10": 1.97, "optB88-vdW": 1.66, "RPBE": 2.08}, {"member": "RuAl(110)", "note": "On the lowest proposed path DFT couldn't converge this step's saddle, so the barrier is only an estimate, which may be too high or too low. RuCp2* is taken as it lands from the gas, with no full bond from its Ru to the slab. A form with one may be much lower, and may be the one in which it lands on another face. ", "rev-vdW-DF2": 1.82, "r²SCAN+rVV10": 1.76, "optB88-vdW": 1.92, "RPBE": 2.25}]}]}